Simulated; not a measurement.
{"formula": "La3Rh8Sn", "space_group": "R3m", "property": "optical response and colour of a metal", "method": {"name": "r²SCAN", "program": "dft", "known_error": "In our tests on 21 metals, its reflectance near 633 nm missed the measured one by 4 percentage points in the median, but by 19 to 28 in copper, TiN and AuAl₂, and in an earlier test by 38 in VN."}, "notes": ["The spectrum is that of independent particles, without local fields or spin–orbit coupling. The free electrons' damping isn't calculated, but taken as 0.1 eV. The transitions between bands are smeared by 0.1 eV, and their lifetimes, which would smooth peaks and dips, are left out.", "A reflectance is a flat surface's at normal incidence, and the colour is that of its mirror reflection in daylight. They and ε are means over polarisations. The film is free-standing and has that mean ε, and the sunlight is AM1.5G. The sphere is far smaller than the wavelength, and a value for a range is a mean over photon energy.", "r²SCAN misplaces the f levels of La, so the transitions from or to them are unreliable.", "The lowest plasmon is taken as the first energy at which ε₁ rises through zero with an ε₂ under 2, or under 5 if that zero is sharp. The strongest peak of energy loss can lie far higher. Over 8 eV ε₁ often grazes zero, so the plasmon can be many eV wide, and another zero could have counted. Its energy hasn't been tested against measurement."], "values": {"unscreened_plasma_energy_of_free_electrons_eV": 3.09, "least_unscreened_plasma_energy_over_polarisations_eV": 2.76, "polarisation_of_plasmon_and_onset": "across c", "lowest_plasmon_eV": 10.79, "interband_onset_eV": null, "reflectance_percent": {"450 nm": 54, "550 nm": 57, "633 nm": 66, "650 nm": 67}, "permittivity_at_633_nm": {"ε1": -10, "ε2": 24}, "interband_ε2": {"0.5 eV": 82, "0.75 eV": 61, "1 eV": 55, "1.25 eV": 46, "1.5 eV": 46, "2 eV": 23, "3 eV": 16, "5 eV": 10}, "plasmonic_quality_−ε1/ε2_at_633_nm": 0.43, "colour_CIELAB": {"L*": 81, "a*": 4, "b*": 5, "C*": 6}, "sunlight_absorbed_by_an_opaque_piece_percent": 36, "daylight_through_a_10_nm_film_percent": 22, "width_of_hyperbolic_range_eV": 0.0, "absorption_of_a_small_sphere_in_water_um2_per_um3": {"400 to 700 nm": 14, "700 to 1350 nm": 3.2}, "mean_interband_ε2_from_800_to_2500_nm": 55}, "structure": {"cell": {"a": 5.377, "c": 26.345}, "sites": [["La", "3a", 0, 0, 0], ["La", "3a", 0, 0, 0.1268], ["La", "3a", 0, 0, 0.5064], ["Rh", "3a", 0, 0, 0.3137], ["Rh", "3a", 0, 0, 0.8143], ["Rh", "9b", 0.1663, 0.8337, 0.8995], ["Rh", "9b", 0.1682, 0.8318, 0.3961], ["Sn", "3a", 0, 0, 0.6303]], "relaxed_in": "r²SCAN", "starting_structure": "a calculated one from the Alexandria database"}, "ground_state": {"method": "r²SCAN", "program": "dft", "energy_above_hull_meV_per_atom": 71, "magnetic_order": "none"}, "notes_on_the_results": {"notes": ["The free electrons' plasma energy is 3.09 eV (3.2 across c and 2.8 along c). The plasmon is given for light polarised across c, where the crystal conducts best. That polarisation's ε₁ first rises through zero at 0.63 eV, but with an ε₂ of 68 that is too damped to count as a plasmon. The lowest zero that is sharp, or has little loss, is the plasmon at 10.79 eV.", "For light polarised across c, the ε₂ of the transitions between bands is already over 1 at 0.3 eV, the lowest energy that is looked at, so no onset is given. A clear window, in which it stays under 1 just above the plasmon, is looked for only where the plasmon lies under 5 eV.", "At 633 nm, depending on the polarisation, it reflects 64% across c and 69% along c, a contrast of 5 points.", "The absorption of a small sphere of it in water has no strong, clear peak between 0.5 and 5 eV, but rises to 52 μm² per μm³ by 5 eV. The sphere's plasmon needs ε₁ near −3.5 and a small ε₂.", "From 1.11 eV to 1.49 eV, ε₁ is negative for one polarisation and positive for another, and that is the widest of several such stretches. But to count as hyperbolic it has to be larger in size than ε₂ in both, and no such range is 0.05 eV wide. Within that stretch it comes nearest at 1.45 eV, where ε is −4.1 + 43i across c and 5.1 + 54i along c."]}, "run_times": {"this_property": ["r²SCAN single point with independent-particle optics (12 atoms, 256 k-points, 234 bands, k·p interpolation between the k-points): 3.2 min on 4 vCPUs (AMD EPYC)."]}}